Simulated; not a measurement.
{"formula": "CdCr2Se4", "space_group": "Fd-3m", "property": "the elastic constants, and the bulk, shear and Young's moduli, in a hybrid", "method": {"name": "small strains in a hybrid, starting from the crystal as relaxed in PBE0", "program": "dft", "run_in": "PBE0", "as_run": ["The DFT code strained the relaxed crystal in PBE0. Its stresses aren't corrected for its coarse k-mesh, since r²SCAN may not hold this insulator's state."], "in_general": "The crystal is strained slightly along each independent direction, in the hybrid that relaxed it and its own magnetic order. Each cell's atoms are relaxed on a coarse k-mesh, and r²SCAN's change of stress on a fine one corrects for that, except in a magnetic or correlated insulator, or where a strain nearly closes r²SCAN's gap. The moduli are Hill's means at 0 K. The DFT code relaxes the crystal and each strained cell's atoms, and gives the stresses. Our own scripts combine them and fit the constants."}, "notes": ["The DFT code strained the relaxed crystal in PBE0. Its stresses aren't corrected for its coarse k-mesh, since r²SCAN may not hold this insulator's state."], "structure": {"origin_choice": 2, "cell": {"a": 10.805}, "sites": [["Cd", "8a", 0.125, 0.125, 0.125], ["Cr", "16d", 0.5, 0.5, 0.5], ["Se", "32e", 0.2648, 0.2648, 0.2648]], "relaxed_in": "PBE0", "starting_structure": "a measured one from the Crystallography Open Database"}, "values": {"bulk_modulus_in_GPa": 73, "shear_modulus_in_GPa": 30, "Young's_modulus_in_GPa": 79}, "notes_on_the_results": {"notes": ["Elastic constants in GPa (atoms relaxed under strains of about 1%): C₁₁ = 100, C₁₂ = 60.2, C₄₄ = 39.1.", "A polycrystal, by Hill's mean: bulk modulus 73.5 GPa, shear modulus 29.8 GPa, Young's modulus 78.8 GPa, Poisson's ratio 0.32."]}, "run_times": {"this_calculation": ["PBE0 relaxation in a fixed cell for the elastic constants, 3 runs (14 atoms, 3×3×3 k-mesh, spin-polarised): from 75 s (1 step) to 13 min (5 steps) on 16 vCPUs, summing to 25 min."]}}